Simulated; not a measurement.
{"fragment": "Cl2", "formula": "Cl2", "face": "HfSi(210)", "about": "Part of a network of reactions for the thermal atomic layer deposition of HfSi on itself. The slab was cut from the crystal at rev-vdW-DF2's lattice (a = 6.878, b = 3.778, c = 5.234 Å), and is 6.0 Å thick, with its lowest 42% of atoms held and Si outermost. In rev-vdW-DF2 it had the lowest surface energy of 39 endings of 9 low-index faces that aren't polar, each in its smallest cell, at chemical potentials midway between those of the film's equilibria with its two neighbouring solids. In rev-vdW-DF2's tests of this slab with Cl, CO and an adatom, a finer k-mesh than the energies' moved an energy of adsorption by up to 0.004 eV (0.2%), a wider cell (where the site was the same) by 0.009 eV (0.5%), and more held layers by 0.07 eV (4.1%), where the percentages are of those energies' mean size.", "method": "Plane-wave PAW DFT. rev-vdW-DF2 made the structures and vibrations, from starts that learned potentials proposed, and r²SCAN+rVV10, optB88-vdW and RPBE are single points on those structures. optB88-vdW is close kin to rev-vdW-DF2, so their agreement shows little, and RPBE has no dispersion, so it binds large fragments too weakly. A star marks what is adsorbed. Each fragment is alone in its cell on a clean face, where a film that grows is crowded and rough. Energies are electronic, with no zero-point energy unless they say so. The slab is Hf24Si24, with its lowest 20 atoms held, in a cell of 1.07 nm² by 22.5 Å, with a dipole correction. Its k-mesh is 2×2 shifted for structures and 3×3 for energies, which are extrapolated from a Gaussian smearing of 0.2 eV. Each energy had a search for lower electronic states. rev-vdW-DF2's also tested for a magnet, and the other methods have spin only where it found one. Free molecules and solids were relaxed in rev-vdW-DF2 too, in cells and meshes of their own, and each method has one cutoff for them and the slab. Atoms count as bonded within 1.22 times the sum of their covalent radii plus 0.1 Å, and hollows of different stacking aren't told apart. Wavenumbers are with the slab held still, so by the reduced mass the stretch of a bond to one of its atoms is too low, by up to about half where that atom is much the lighter.", "search": "The learned potential PET-MAD relaxed 40 starts, which were made by docking it at random sites. Another learned potential relaxed 48 more starts. DFT relaxed 2 of the proposed structures.", "known_errors": ["Against 9 binding energies of H, O and small molecules on Ru, Rh and Ir, derived from measurements, the mean absolute error was 0.33 eV (29% of the mean size) in rev-vdW-DF2, 0.49 (43%) in r²SCAN+rVV10, 0.33 (29%) in optB88-vdW and 0.29 (25%) in RPBE. In rev-vdW-DF2, all of them were too strong. RPBE's error is mostly that of NH₃ and two alkanes, which it binds too weakly or not at all. In rev-vdW-DF2, 7 differences between them of over 0.2 eV (0.61 on average) were 25% off, and 100% had the right sign. So rev-vdW-DF2 missed our pass mark (0.2 eV and 25%, with differences under 50% off and 85% right in sign). Trends between faces are barely tested. No measured case had a halogen, a precursor or a large ligand, or was on Mo or a compound.", "A random 75 early fragments were searched again, about three times as hard and from another seed. In rev-vdW-DF2 that found a state over 0.1 eV lower (3% of a mean formation energy) in 6 of them, by at most 0.8 eV. The larger ones among them had had about 50 to 65 starts on PET-MAD, where later ones have 112."], "first_starts_that_became_something_else_on_PET-MAD": {"2 Cl*": 40}, "outcome": "No minimum was found in which it stays whole. In rev-vdW-DF2 the lowest of its starts relaxed to 2 Cl*.", "run_times": ["a search for a fragment's poses with the learned potential PET-MAD (50 atoms): 102 s on 16 vCPUs (AMD EPYC).", "relaxations with a learned potential, and not DFT (50 atoms): 6 s on one shared H100.", "rev-vdW-DF2 relaxation of a slab, 3 runs (48 to 50 atoms): 64 to 69 s each on 16 vCPUs (AMD EPYC, Intel Xeon).", "rev-vdW-DF2 single point on a slab, with a search for lower electronic states, 2 runs (48 atoms): 25 to 248 s each on 16 vCPUs (Intel Xeon).", "r²SCAN+rVV10 single point on a slab, with a search for lower electronic states (48 atoms): 90 s on 16 vCPUs (AMD EPYC).", "optB88-vdW single point on a slab, with a search for lower electronic states (48 atoms): 50 s on 16 vCPUs (AMD EPYC).", "RPBE single point on a slab, with a search for lower electronic states (48 atoms): 24 s on 16 vCPUs (AMD EPYC)."]}